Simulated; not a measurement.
{"formula": "CuAl3As2Se2", "space_group": "P-4m2", "property": "point defect", "of": {"defect": "As on Se's site"}, "method": {"name": "r²SCAN supercell at one k-point, searched from several starting structures in PBEsol, corrected for its size, and set against HSE06's band edges", "program": "VASP 6.6.1, with our DFT code for the band edges and the permittivity, and pydefect 0.10.1 for the correction", "known_error": "This sort of defect wasn't checked systematically, but donors' levels deeper than 0.1 eV were 0.4 eV from measured ones on average, and anion vacancies' 0.6 eV; formation energies were 0.5 eV off for Schottky and Frenkel pairs, nearly all in halides, and a like calculation of neutral oxygen vacancies was 0.8 eV off."}, "notes": ["Charges from +1 to −1 were calculated, in a supercell of 64 atoms whose images lie 11.2 Å apart. There, at one mean-value k-point, away from Γ, VASP relaxed nine defect structures with PBEsol, and then, with r²SCAN, the best at each charge that the defect held. A relaxation stops, often at its first step in the second functional, once it is predicted to gain under 4 meV more in the first or 8 meV in the second, and that gain is counted. One that runs out of steps may have up to 50 meV left. The size correction (after Kumagai and Oba) uses a static permittivity of 9.4 to 9.7 by axis.", "Only the nearest neighbours are listed, so longer bonds may be left out.", "The remaining notes are on the crystal's structure and ground state.", "r²SCAN puts Cu's and Ag's filled d levels too high, so such a compound's gap is typically 0.6 to 1.1 eV too narrow, and can close."], "caution": "Some of these results are doubtful; see the notes after them.", "structure": {"cell": {"a": 3.972, "c": 11.271}, "sites": [["Cu", "1a", 0, 0, 0], ["Al", "1d", 0, 0, 0.5], ["Al", "2f", 0.5, 0.5, 0.2469], ["As", "2g", 0, 0.5, 0.3728], ["Se", "2g", 0, 0.5, 0.8779]], "relaxed_in": "r²SCAN", "starting_structure": "a calculated one, made by putting other elements into a structure from the Materials Project or the Crystallography Open Database and relaxing it with the learned potential PET-OMat"}, "values": {"host_band_gap_eV": 2.03, "stable_charges": [0, -1], "transition_levels": [{"charges": "0/-1", "above_valence_band_eV": 0.43, "below_conduction_band_eV": 1.59}], "formation_energy_with_fermi_level_at_valence_band_top_eV": {"0": 1.09, "-1": 1.52}, "formation_energy_with_fermi_level_in_mid_gap_eV": 0.51, "growth_for_these_energies": {"favours_the_defect": "most", "chemical_potentials_from_elements_at_0_K_eV": {"As": 0.0, "Se": -0.88}, "in_equilibrium_with": ["the phases into which the crystal would decompose, in its place", "elemental As", "elemental Cu", "solid AlAs from the Materials Project", "solid CuAlSe₂ from the Materials Project"]}, "opposite_growth": {"chemical_potentials_from_elements_at_0_K_eV": {"As": -0.22, "Se": -0.99}, "in_equilibrium_with": ["the phases into which the crystal would decompose, in its place", "elemental Cu", "solid AlAs from the Materials Project", "solid CuAlSe₂ from the Materials Project", "solid CuAl₅Se₈ (structure by analogy)"], "adds_to_formation_energy_eV": 0.11}, "unpaired_electrons": {"0": 1, "-1": 0}}, "ground_state": {"method": "r²SCAN", "program": "our DFT code", "energy_above_hull_meV_per_atom": 10, "magnetic_order": "none"}, "notes_on_the_results": {"notes": ["Aligned by the mean electrostatic potential, HSE06's valence-band top lies 0.62 eV below r²SCAN's, and its conduction-band bottom 0.02 eV above r²SCAN's, whose gap is 1.39 eV with the supercell's settings. Unless it is said below, a deep level stays put while those edges move, so its depth changes by that edge's shift.", "At a charge of 0 the hole has a wide orbital made of the band's own states, so that hole's energy is counted from the valence-band top, and moves with it from r²SCAN to HSE06.", "At a charge of −1, it has 2 Cu at 2.35 Å and 2 Al at 2.38 Å, where Se had 2 Cu at 2.42 Å and 2 Al at 2.43 Å. At a charge of 0, with one unpaired electron and 57% of the atoms' spin on two Cu and one As, it has 2 Cu at 2.36 Å and 2 Al at 2.42 Å, where Se had 2 Cu at 2.42 Å and 2 Al at 2.43 Å.", "These energies put the crystal 10 meV per atom above its competing phases of other formulas, which is within the functional's error, so it is taken as level with them, which narrows the chemical potentials' range or fixes them.", "The following capture's numbers are only for information, and aren't settled, since a carrier has a wide orbital, which so small a cell confines. At a charge of 0 the defect can capture an electron from the conduction-band bottom, which frees 1.59 eV. The atoms then move, by 1.7 amu^½ Å in mass-weighted distance, and give 0.12 eV to phonons, so the emission peaks at 1.47 eV. Of that relaxation, 0.04 eV is the correction for the cell's size, mostly for the ions' polarisation beyond it. The motion and its forces are only those within the cell. They relax too little within the cell for the phonons' energy to be told from noise, but by a classical estimate the band is 0.18 eV wide at half its height at 300 K. As it came, that energy is 35 meV, for a Huang–Rhys factor of 3.4, which is only for information. The two states' parabolas cross 4.6 eV up, which is the classical barrier to capture without light. Any error in HSE06's gap passes into these energies.", "These further numbers aren't settled. At a charge of 0 the search for a trapped hole found one that is bound by 0.76 eV, but only 24% of it lies on its leading atom. The distortion that traps the hole costs 0.13 eV, so that its light would peak at 1.14 eV.", "With the Fermi level at the valence-band top, the formation energy is 1.34 eV at a charge of +1. By these runs that charge is never stable, and in a larger cell the defect may not keep it.", "With the Fermi level less than 0.51 eV below the conduction-band bottom its energy is below zero, so it would form until it had pushed the Fermi level back."]}, "run_times": {"this_property": ["Our DFT code, r²SCAN single point (8 atoms, 50 k-points): 8 s on 4 vCPUs (AMD EPYC).", "Our DFT code, HSE06 single point with band energies (8 atoms, 147 k-points, bands at 3 k-points): 88 s on 16 vCPUs (AMD EPYC).", "Our DFT code, r²SCAN single point with band energies (8 atoms, 150 k-points, bands at 4 k-points): 13 s on 4 vCPUs (AMD EPYC).", "Our DFT code, r²SCAN DFPT Γ-point phonons, permittivity and Born charges with their ground state (8 atoms, 128 k-points, further k-points of its own for the field's response): 41 s on 16 vCPUs (AMD EPYC).", "pydefect, finite-size charge corrections, 16 runs: 2 to 5 s each on 4 vCPUs (AMD EPYC), summing to 40 s.", "Its runs, timed or not, include those on the perfect crystal, and any on an element, but not those behind its hull of competing phases."]}}